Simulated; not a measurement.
{"material": "amorphous SiO₂/largely crystalline HfO₂ with an oxide layer of 75% V and 25% Sc", "family": "dipole layers between amorphous silica and largely crystalline hafnia", "design": {"dopant": "V", "codopant": "Sc", "share": 25}, "added_cations_1e14_per_cm2": {"Sc": 1.81, "V": 5.44}, "method": "Learned potentials made this structure. NEP89 quenched the two films, and PET-MAD relaxed them, and then, with every mass set to 25 u, melted the middle of the stack at 5000 K, held it at 3200 K for 4.5 ps, cooled it to 1400 K in 9 ps and then to 100 K, and relaxed it. r²SCAN at 500 eV (PAW, Γ point, dipole correction) then relaxed it for up to 12 steps, towards 0.12 eV/Å. Atoms tagged 0 stayed where the potentials put them, and those tagged 2 moved as one body. The undoped stacks' and crystalline oxides' values were calculated beforehand in the DFT code, with the same PAW files. A threshold shift is the vacuum step of a blank, which is the same stack with a layer of HfO₂, less this stack's.", "check_against_measurements": "This method missed its check: for six elements, differences between mean shifts were 0.32 V off, where 0.25 was allowed and predicting no change gives 0.44. That supports a large change's direction, and not its size. The other quantities are unchecked. Measured with Sc alone, in other stacks: −0.05 V for a whole film of its oxide, with fixed charge taken out (Adachi et al., ECS Transactions 11(4), 157, 2007). No measured shift was compared for V.", "limits": "There is no silicon channel, gate metal or fixed charge, and the layer was put at the interface by hand. The potentials have no explicit long-range electrostatics. PET-MAD's energies favour large dipoles more than r²SCAN's do, so it probably exaggerates differences between layers. The slab's free faces can set its gap. The melt's height is fixed by an assumed volume for each oxide, which the added thickness mostly repeats.", "note": "This is one small glass. Its step scatters from glass to glass by 0.6 to 1.2 V, depending on the layer, so only the mean of many is a prediction. A state's shares are as the DFT code divides it among the atoms, and another division would give other shares.", "zero_of_the_shifts": "The blank only adds HfO₂ to HfO₂, which should shift nothing, yet its vacuum step lies 0.26 ± 0.05 V from that of the stack with no layer, for an unknown cause. So the zero of these shifts is unsure by about that much, and those from the blank were mostly more negative than the measured ones. This layer's mean shift is negative from the blank and positive from the stack with no layer, so the calculation doesn't show which way it moves a threshold.", "threshold_shift_of_all_cells_V": {"mean": -0.127, "standard_error": 0.072, "cells": 121, "mean_from_the_stack_with_no_layer": 0.141}, "r2SCAN": {"vacuum_step_hafnia_less_silica_eV": -1.876, "slab_gap_eV": 2.619, "highest_filled_state_shares": {"O": 0.95, "Si": 0.0, "Hf": 0.04, "V": 0.01, "Sc": 0.0}, "lowest_empty_state_shares": {"O": 0.27, "Si": 0.0, "Hf": 0.02, "V": 0.7, "Sc": 0.01}, "threshold_shift_V": 0.448, "largest_force_left_eV_per_angstrom": 0.104, "dopants": {"Sc": {"effective_coordination_number": 4.9, "oxygen_bond_angstrom": 2.093, "share_of_its_oxygens_on_Si": 0.0, "share_of_its_oxygens_on_Hf": 0.73}, "V": {"effective_coordination_number": 3.69, "oxygen_bond_angstrom": 1.706, "share_of_its_oxygens_on_Si": 0.1, "share_of_its_oxygens_on_Hf": 0.52}}, "Si_O_Si_bridges": 47, "oxygens_on_one_Si": 2, "O_O_bonds": 0}, "structure_from_the_learned_potentials": {"cell_angstrom": [10.5, 10.5, 30.0], "elements": "O Si Si Si O O O Si O O O Si Si O Si O Si Si Si O Si O O Si O O O Si Si O O O O O Si O O Si O O Si O O O O Si O O Si O O O O Si O Si O O O Si Si O O Si O O O O O O O O O O O O O O O Hf O O O Hf O O O Hf O O Hf O Hf O O O O Hf O O O Hf O O Hf O O Hf Hf Hf O O O Hf O Hf O O O O O Hf Hf Hf Hf O O O Hf Hf O O Hf O O O Hf Hf Hf O Hf O O O O O O V O O O Sc O O O O Sc O O O V O O O V O V O V V", "tags": "00111100000110111001000110100110001110100111110011010100111110001101111012212111111212121221211121122221122121122121221212122111122212221121222111111111111111111111111111", "positions_angstrom": [[3.377, 3.662, 6.093], [4.443, 4.417, 7.077], [7.213, 6.609, 9.235], [4.025, 0.754, 12.391], [7.575, 6.75, 12.695], [2.224, 5.702, 13.813], [4.053, 10.207, 8.542], [3.452, 9.07, 7.539], [10.32, 10.194, 5.906], [0.429, 7.787, 7.19], [9.6, 4.135, 7.404], [3.676, 8.375, 12.157], [4.9, 9.932, 9.917], [0.727, 4.237, 5.449], [5.305, 3.342, 12.568], [4.549, 0.673, 10.867], [0.728, 7.417, 11.494], [1.226, 7.245, 8.538], [0.24, 4.218, 8.523], [4.256, 4.304, 13.332], [5.361, 7.169, 7.021], [0.87, 9.965, 8.361], [9.397, 2.346, 5.416], [8.446, 8.098, 12.837], [0.668, 1.193, 10.318], [4.699, 8.564, 6.634], [9.012, 4.689, 12.099], [9.644, 3.925, 5.817], [10.428, 0.563, 9.036], [2.074, 8.127, 12.039], [9.078, 10.351, 9.636], [4.219, 6.012, 6.954], [7.773, 5.666, 8.049], [6.551, 6.678, 6.029], [1.584, 2.105, 11.294], [5.052, 3.337, 10.962], [10.156, 3.868, 9.953], [0.819, 9.331, 6.861], [5.578, 3.258, 15.762], [2.749, 7.837, 8.376], [1.814, 3.294, 6.296], [8.184, 7.834, 9.666], [2.476, 1.267, 12.353], [3.991, 9.743, 13.015], [6.725, 4.081, 12.725], [3.458, 5.582, 12.756], [6.019, 4.172, 6.684], [0.948, 5.666, 8.634], [7.932, 9.366, 10.201], [6.497, 9.897, 9.665], [9.992, 1.498, 7.783], [9.995, 7.914, 12.408], [1.41, 1.772, 5.885], [3.774, 3.954, 10.196], [2.364, 9.515, 6.41], [7.235, 5.285, 6.539], [4.252, 7.017, 12.832], [2.535, 2.938, 10.307], [0.613, 7.824, 9.932], [10.434, 4.41, 11.472], [7.53, 5.287, 12.006], [4.112, 3.984, 8.601], [5.928, 7.349, 8.549], [10.37, 1.303, 6.202], [6.97, 5.612, 10.497], [0.708, 3.169, 12.161], [1.483, 3.366, 7.894], [7.877, 9.255, 11.834], [4.378, 8.6, 10.703], [0.753, 5.794, 11.528], [3.358, 5.28, 11.104], [8.346, 4.826, 5.423], [5.107, 9.22, 20.851], [3.346, 5.298, 22.767], [10.345, 0.047, 22.764], [5.2, 5.842, 17.207], [6.845, 7.826, 22.577], [5.131, 1.406, 20.912], [6.928, 0.998, 19.087], [3.348, 8.078, 20.508], [5.035, 6.676, 20.897], [0.253, 9.636, 15.294], [9.852, 1.543, 16.318], [10.346, 3.824, 24.152], [1.493, 9.185, 20.634], [8.594, 2.53, 24.524], [10.454, 1.252, 18.941], [1.596, 1.161, 23.046], [8.63, 9.069, 19.947], [5.095, 7.783, 24.532], [3.346, 3.823, 24.149], [7.871, 4.499, 17.03], [5.097, 1.16, 23.046], [10.326, 6.486, 18.935], [1.631, 6.667, 20.824], [8.635, 1.502, 20.916], [3.344, 2.572, 22.563], [1.003, 2.635, 16.905], [3.369, 1.392, 19.149], [1.6, 4.971, 24.583], [3.346, 0.045, 22.761], [8.596, 6.416, 23.064], [1.595, 2.53, 24.517], [5.025, 1.823, 13.119], [1.641, 5.405, 19.048], [8.596, 10.227, 24.58], [10.346, 5.3, 22.771], [6.795, 7.895, 20.388], [10.345, 9.08, 24.159], [1.722, 0.161, 19.278], [3.443, 6.767, 18.91], [5.096, 2.529, 24.518], [10.338, 2.576, 22.565], [8.622, 5.428, 18.595], [5.096, 4.97, 24.582], [10.296, 7.878, 20.436], [10.337, 7.827, 22.578], [8.593, 7.784, 24.539], [6.893, 6.149, 19.251], [6.844, 2.574, 22.564], [8.511, 3.86, 19.908], [8.595, 1.163, 23.049], [6.823, 2.6, 20.4], [5.098, 6.412, 23.06], [6.847, 3.822, 24.152], [8.634, 6.763, 20.971], [0.529, 9.111, 18.155], [1.451, 3.966, 20.637], [5.08, 0.06, 19.269], [3.346, 9.079, 24.156], [6.848, 5.299, 22.769], [1.597, 10.226, 24.577], [10.316, 2.748, 20.374], [5.095, 10.225, 24.578], [1.593, 7.784, 24.53], [8.598, 4.972, 24.584], [4.987, 5.296, 19.272], [3.324, 2.86, 20.534], [6.846, 9.078, 24.158], [1.572, 1.443, 20.923], [1.596, 6.413, 23.06], [6.847, 0.045, 22.764], [3.344, 7.823, 22.575], [5.194, 3.935, 20.784], [1.802, 0.537, 17.061], [6.633, 5.696, 14.965], [3.284, 4.221, 19.032], [1.335, 9.424, 16.645], [10.455, 6.312, 15.258], [8.17, 9.945, 16.744], [3.062, 2.788, 16.782], [8.679, 0.177, 18.823], [8.3, 8.5, 14.433], [5.647, 3.291, 18.422], [5.969, 8.707, 18.603], [5.91, 8.303, 15.941], [4.446, 7.899, 17.353], [0.735, 3.712, 15.33], [8.656, 0.721, 14.094], [3.39, 9.364, 18.841], [9.279, 0.204, 15.446], [0.279, 3.832, 18.385], [8.176, 7.191, 17.071], [2.68, 8.464, 16.352], [1.258, 5.408, 15.327], [5.041, 0.858, 17.172], [4.728, 2.489, 17.089], [1.876, 5.559, 16.954], [7.563, 8.332, 16.059], [6.337, 4.83, 16.241]]}, "structure_after_r2SCAN": {"cell_angstrom": [10.5, 10.5, 30.0], "elements": "O Si Si Si O O O Si O O O Si Si O Si O Si Si Si O Si O O Si O O O Si Si O O O O O Si O O Si O O Si O O O O Si O O Si O O O O Si O Si O O O Si Si O O Si O O O O O O O O O O O O O O O Hf O O O Hf O O O Hf O O Hf O Hf O O O O Hf O O O Hf O O Hf O O Hf Hf Hf O O O Hf O Hf O O O O O Hf Hf Hf Hf O O O Hf Hf O O Hf O O O Hf Hf Hf O Hf O O O O O O V O O O Sc O O O O Sc O O O V O O O V O V O V V", "tags": "00111100000110111001000110100110001110100111110011010100111110001101111012212111111212121221211121122221122121122121221212122111122212221121222111111111111111111111111111", "positions_angstrom": [[3.377, 3.662, 6.093], [4.443, 4.417, 7.077], [7.217, 6.619, 9.223], [4.047, 0.781, 12.367], [7.701, 6.801, 12.632], [2.256, 5.892, 13.677], [4.053, 10.207, 8.542], [3.452, 9.07, 7.539], [10.32, 10.194, 5.906], [0.429, 7.787, 7.19], [9.6, 4.135, 7.404], [3.747, 8.401, 12.119], [4.932, 9.971, 9.889], [0.727, 4.237, 5.449], [5.29, 3.386, 12.572], [4.59, 0.708, 10.851], [0.77, 7.436, 11.47], [1.226, 7.245, 8.538], [0.24, 4.218, 8.523], [4.193, 4.338, 13.289], [5.361, 7.169, 7.021], [0.87, 9.965, 8.361], [9.397, 2.346, 5.416], [8.518, 8.174, 12.759], [0.681, 1.205, 10.31], [4.699, 8.564, 6.634], [8.994, 4.636, 12.106], [9.644, 3.925, 5.817], [10.428, 0.563, 9.036], [2.156, 8.109, 11.971], [9.087, 10.362, 9.625], [4.219, 6.012, 6.954], [7.773, 5.666, 8.049], [6.551, 6.678, 6.029], [1.587, 2.12, 11.286], [5.048, 3.371, 10.967], [10.156, 3.87, 9.954], [0.819, 9.331, 6.861], [5.699, 3.452, 15.485], [2.749, 7.837, 8.376], [1.814, 3.294, 6.296], [8.19, 7.85, 9.636], [2.493, 1.275, 12.332], [4.028, 9.767, 12.986], [6.682, 4.175, 12.742], [3.508, 5.659, 12.671], [6.019, 4.172, 6.684], [0.948, 5.666, 8.634], [7.932, 9.385, 10.148], [6.517, 9.939, 9.595], [9.992, 1.498, 7.783], [10.075, 8.032, 12.369], [1.41, 1.772, 5.885], [3.779, 3.981, 10.183], [2.364, 9.515, 6.41], [7.235, 5.285, 6.539], [4.365, 7.051, 12.778], [2.532, 2.985, 10.326], [0.612, 7.836, 9.918], [10.424, 4.408, 11.471], [7.551, 5.322, 11.998], [4.112, 3.984, 8.601], [5.928, 7.349, 8.549], [10.37, 1.303, 6.202], [6.984, 5.635, 10.496], [0.712, 3.176, 12.165], [1.483, 3.366, 7.894], [7.878, 9.299, 11.777], [4.452, 8.632, 10.678], [0.716, 5.811, 11.527], [3.381, 5.347, 11.038], [8.346, 4.826, 5.423], [5.184, 9.426, 20.535], [3.431, 5.488, 22.449], [10.43, 0.237, 22.446], [5.283, 6.019, 16.951], [6.929, 8.015, 22.259], [5.202, 1.597, 20.594], [6.998, 1.204, 18.782], [3.427, 8.273, 20.202], [5.088, 6.883, 20.604], [0.34, 9.808, 14.964], [9.956, 1.68, 15.987], [10.431, 4.014, 23.835], [1.573, 9.38, 20.314], [8.679, 2.72, 24.206], [10.55, 1.426, 18.616], [1.68, 1.351, 22.729], [8.709, 9.257, 19.66], [5.179, 7.973, 24.214], [3.431, 4.013, 23.832], [7.952, 4.692, 16.905], [5.182, 1.35, 22.729], [10.438, 6.674, 18.654], [1.721, 6.864, 20.536], [8.729, 1.663, 20.587], [3.429, 2.762, 22.245], [1.072, 2.793, 16.608], [3.443, 1.584, 18.818], [1.684, 5.16, 24.266], [3.43, 0.235, 22.443], [8.68, 6.606, 22.746], [1.679, 2.72, 24.199], [5.021, 1.863, 13.117], [1.724, 5.58, 18.792], [8.68, 10.417, 24.263], [10.431, 5.49, 22.453], [6.862, 8.119, 20.076], [10.429, 9.27, 23.841], [1.808, 0.338, 18.942], [3.518, 6.957, 18.621], [5.18, 2.719, 24.201], [10.423, 2.766, 22.248], [8.684, 5.684, 18.435], [5.181, 5.159, 24.264], [10.39, 8.081, 20.126], [10.421, 8.017, 22.26], [8.678, 7.974, 24.221], [6.926, 6.362, 19.008], [6.929, 2.763, 22.246], [8.601, 4.047, 19.664], [8.68, 1.353, 22.731], [6.911, 2.795, 20.095], [5.182, 6.602, 22.742], [6.932, 4.012, 23.834], [8.735, 6.918, 20.623], [0.619, 9.276, 17.829], [1.538, 4.154, 20.385], [5.162, 0.264, 18.944], [3.43, 9.268, 23.838], [6.932, 5.488, 22.451], [1.681, 10.416, 24.26], [10.418, 2.925, 20.065], [5.179, 10.415, 24.26], [1.678, 7.974, 24.213], [8.682, 5.161, 24.267], [5.049, 5.494, 18.992], [3.409, 3.033, 20.221], [6.93, 9.268, 23.84], [1.66, 1.62, 20.598], [1.68, 6.603, 22.743], [6.931, 0.235, 22.446], [3.428, 8.013, 22.257], [5.29, 4.122, 20.482], [1.904, 0.694, 16.738], [6.812, 5.906, 14.816], [3.363, 4.404, 18.752], [1.412, 9.59, 16.314], [10.497, 6.601, 15.095], [8.251, 10.156, 16.527], [3.13, 2.99, 16.458], [8.758, 0.386, 18.549], [8.388, 8.664, 14.331], [5.696, 3.463, 18.112], [6.068, 8.91, 18.291], [5.96, 8.474, 15.684], [4.482, 8.08, 17.046], [0.716, 3.965, 15.127], [8.699, 0.856, 13.81], [3.482, 9.547, 18.515], [9.341, 0.337, 15.15], [0.422, 3.961, 18.131], [8.235, 7.404, 16.937], [2.753, 8.618, 16.015], [1.267, 5.643, 15.149], [5.116, 1.042, 16.857], [4.795, 2.671, 16.778], [1.962, 5.782, 16.726], [7.604, 8.539, 15.925], [6.455, 5.001, 16.045]]}, "run_times": ["melt and quench of 2 cells with the learned potential PET-MAD, 64 runs (170 atoms): 3,135 to 6,532 s each on 4 vCPUs (AMD EPYC).", "r²SCAN relaxation, 127 runs (170 atoms): 95 to 1,466 s each on 16 vCPUs (AMD EPYC, Intel Xeon).", "HSE06 single point, 4 runs (170 atoms): 606 to 835 s each on 16 vCPUs (AMD EPYC)."]}